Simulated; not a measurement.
{"formula": "ThAl", "space_group": "Cmcm", "property": "plasma frequency and Fermi velocity", "method": {"name": "r²SCAN", "program": "The DFT code and BoltzTraP2 26.3.1", "known_error": "In our tests on 28 metals, its plasma frequencies missed the measured ones by 13% in the median and were mostly too high, most of all in the magnets Fe and FeSn, at 1.7 and 2.6 times the measured."}, "notes": ["BoltzTraP2 interpolated the bands from 441 irreducible k-points. The sums over the Fermi surface are at 300 K, without spin–orbit coupling. The plasma frequency is Drude's, unscreened. All electrons are taken to have one mean free path λ, which isn't calculated. Correlations that make electrons heavier are left out.", "These are the figures of the magnetic order that is given, and can change much with that order."], "caution": "The crystal's structure or ground state is in some doubt; see the notes after the results.", "structure": {"cell": {"a": 4.455, "b": 11.514, "c": 4.213}, "sites": [["Th", "4c", 0, 0.144, 0.25], ["Al", "4c", 0, 0.4306, 0.25]], "relaxed_in": "r²SCAN", "starting_structure": "a calculated one from the Materials Project"}, "values": {"plasma_frequency_eV": 3.08, "rms_fermi_velocity_1e5_m_per_s": 4.05, "resistivity_times_mean_free_path_1e-16_ohm_m2": 21.9, "lowest_plasma_frequency_eV": 2.15, "highest_plasma_frequency_eV": 4.13, "resistivity_times_mean_free_path_along_best_axis_1e-16_ohm_m2": 12.3, "resistivity_times_mean_free_path_along_worst_axis_1e-16_ohm_m2": 44.8}, "ground_state": {"method": "r²SCAN", "program": "dft", "energy_above_hull_meV_per_atom": 14, "magnetic_order": "antiferromagnetic"}, "notes_on_the_results": {"notes": ["The plasma frequency is 4.13 eV along c, 2.59 along a and 2.15 along b, with a root mean square of 3.08. On their own k-mesh, these sums have 0.60 states per eV and atom at the Fermi level.", "The resistivity times λ is 12.3 × 10⁻¹⁶ Ω m² along c, 30.0 along a and 44.8 along b, with a harmonic mean of 21.9.", "The remaining notes are on the crystal's structure and ground state.", "DFT often gives a metal weak moments that the real one lacks, so this one's may not be real."]}, "run_times": {"this_property": ["r²SCAN single point with band energies, 5 runs (8 atoms, 972 k-points, spin-polarised): from 24 s (bands at 72 k-points) to 42 s (bands at 320 k-points) on 16 vCPUs (AMD EPYC), summing to 3.0 min.", "BoltzTraP2, band interpolation and Boltzmann transport, 3 runs (8 atoms, 14 bands): from 5 s (72 irreducible k-points) to 7 s (441 irreducible k-points) on 4 vCPUs (Intel Xeon), summing to 18 s.", "Together these used 50 vCPU-minutes."]}}